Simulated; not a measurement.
{"formula": "SrAcMo2O8", "space_group": "I-4m2", "property": "relaxed structure and formation energy", "method": {"name": "r²SCAN+U (U = 2.7 eV on Mo)", "program": "dft", "known_error": "On oxides and halides with a U in our tests, it missed measured formation enthalpies by 0.03 eV per atom and volumes by 1% on average."}, "notes": ["A learned potential took the relaxation's first steps, and DFT finished it. No distortion of lower symmetry was looked for, except any that an order of spins or orbitals brings, so the crystal may be unstable against one.", "The values with spin–orbit coupling rest on a further run, with no atom moved and the spins started along c. All the others leave it out.", "The hull is built from a list of measured and predicted phases of these elements, in the same method. Most of those were relaxed by a learned potential and then loosely by DFT, which in a few left the potential's cell as it was.", "The energies of the metals with a U, and of O₂, F₂ and Cl₂, each have a shift that is fitted to measured formation enthalpies.", "A label such as Mo1 counts that element's sites, in the structure's order.", "The formation energy is relative to fcc Sr (ferromagnetic in r²SCAN, unlike the real metal; the moments lower that metal by about 8 meV per Sr atom), fcc Ac, Mo's fitted energy and O₂'s fitted energy.", "Our list of phases has no other structure of this formula, so none was compared.", "Actinium has no stable isotope, so this crystal is radioactive.", "Its gap is called direct or indirect in the zone of the magnetic cell, which is twice as large as the crystal's primitive cell and folds its bands.", "The gap in r²SCAN+U may be too narrow, but a U on Mo or W can also open a gap in a crystal that is really a metal.", "r²SCAN+U can choose the wrong magnetic order, or give one to a crystal that really has none.", "A U can give moments to a compound with one d electron that really has none, as it does the metal SrVO₃, and VO₂, whose ions really pair."], "caution": "Some of these results are doubtful; see the notes after them.", "structure": {"cell": {"a": 7.677, "c": 6.954}, "sites": [["Sr", "2a", 0, 0, 0], ["Ac", "2c", 0, 0.5, 0.25], ["Mo", "2b", 0, 0, 0.5], ["Mo", "2d", 0, 0.5, 0.75], ["O", "8i", 0.1809, 0, 0.6729], ["O", "8i", 0.3218, 0, 0.0892]], "relaxed_in": "r²SCAN+U (U = 2.7 eV on Mo)", "before_relaxation": {"source": "a calculated one from the Alexandria database", "space_group": "I-4m2", "cell": {"a": 7.81, "c": 6.989}, "sites": [["Sr", "2a", 0, 0, 0], ["Ac", "2c", 0, 0.5, 0.25], ["Mo", "2b", 0, 0, 0.5], ["Mo", "2d", 0, 0.5, 0.75], ["O", "8i", 0.1894, 0, 0.6636], ["O", "8i", 0.3205, 0, 0.0891]]}}, "values": {"formation_energy_eV_per_atom": -2.696, "energy_above_hull_meV_per_atom": 76, "band_gap_eV": 0.84, "gap_is_direct": false, "least_direct_gap_eV": 0.98, "density_g_per_cm3": 5.14, "volume_Å3_per_atom": 17.08, "magnetic_order": "antiferromagnetic", "kind_of_order_is_decided_in_this_method": true, "net_moment_μB_per_formula_unit": 0.0, "formation_energy_with_spin_orbit_eV_per_atom": -2.694, "band_gap_with_spin_orbit_eV": 0.84, "dimensions_of_bonding": 3, "is_polar": false, "nearest_neighbours_Å": {"Mo–O": 1.77, "Ac–O": 2.51, "Sr–O": 2.55}, "neighbours": {"Sr": "8 O (4 at 2.55 and 4 at 2.66 Å) [distorted SrO₈ triangular dodecahedron]", "Ac": "8 O (4 at 2.51 and 4 at 2.73 Å)", "Mo1": "4 O at 1.84 Å [MoO₄ tetrahedron, angles 98 to 115°]", "Mo2": "4 O at 1.77 Å [MoO₄ tetrahedron, angles 101 to 114°]", "O1": "1 Mo at 1.84 Å, 1 Ac at 2.51 Å and 1 Sr at 2.66 Å", "O2": "1 Mo at 1.77 Å, 1 Sr at 2.55 Å and 1 Ac at 2.73 Å"}, "shortest_distances_of_other_pairs_Å": {"Sr–Mo": 3.48, "Ac–Mo": 3.48}, "lowest_mixture_of_other_formulas": [{"formula": "SrMoO4", "space_group": "I4_1/a", "share_of_atoms": 0.5, "formation_energy_eV_per_atom": -2.678, "structure_is_from": "the Materials Project"}, {"formula": "Ac2MoO6", "space_group": "I4_1/acd", "share_of_atoms": 0.375, "formation_energy_eV_per_atom": -3.137, "structure_is_by_analogy": true}, {"formula": "MoO2", "space_group": "P4_2/mnm", "share_of_atoms": 0.125, "formation_energy_eV_per_atom": -2.052, "structure_is_from": "the Materials Project"}], "energy_above_that_mixture_meV_per_atom": 76}, "notes_on_the_results": {"notes": ["Through its 8 O, Sr shares edges with 4 Ac and 2 Mo, and corners with 4 Mo. Through its 8 O, Ac shares edges with 4 Sr and 2 Mo, and corners with 4 Mo. Through its 4 O, Mo1 shares edges with 2 Sr, and corners with 4 Ac. Through its 4 O, Mo2 shares edges with 2 Ac, and corners with 4 Sr.", "Occupations of the d shells' natural orbitals, out of 1 for each spin, with U = 2.7 eV on Mo: Mo1, majority 0.96, 0.38 × 2, 0.37, 0.34 and minority 0.37 × 2, 0.33, 0.32, 0.27; Mo2, 0.40 × 3, 0.39 × 2 in both spins.", "The electrons with a U may settle in several states, and this is the lowest that a search found in this cell."]}, "run_times": {"relaxation_and_ground_state": ["The learned potential PET-MAD, first guess at the structure, which DFT may not use (12 atoms): 11 s on 4 vCPUs (AMD EPYC).", "r²SCAN+U single point, 11 runs: from 28 s (12 atoms, 5×5×5 k-mesh, light settings) to 2.1 min (24 atoms, 48 k-points, spin-polarised, light settings) on 4 vCPUs (Intel Xeon), summing to 12 min.", "r²SCAN+U single point, 3 runs (24 atoms, spin-polarised): from 24 s (48 k-points, light settings) to 1.7 min (96 k-points) on 16 vCPUs, summing to 3.5 min.", "r²SCAN+U search for the lowest filling of the orbitals, 2 runs (spin-polarised, light settings): 43 s (24 atoms, 8 k-points) and 4.8 min (12 atoms, 3×3×3 k-mesh) on 4 vCPUs (Intel Xeon).", "r²SCAN+U relaxation (12 atoms, 192 k-points, spin-polarised, 10 steps): 3.8 min on 16 vCPUs (Intel Xeon).", "r²SCAN+U single point with band energies, 3 runs (24 atoms, spin-polarised): from 39 s (36 k-points, bands at 11 k-points) to 64 s (96 k-points, bands at 43 k-points) on 16 vCPUs (Intel Xeon), summing to 2.7 min.", "r²SCAN+U+SOC single point with band energies (24 atoms, 36 k-points, bands at 11 k-points): 5.7 min on 16 vCPUs (Intel Xeon).", "Together these used 5.3 vCPU-hours."]}}